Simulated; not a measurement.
{"formula": "MgSnSi4O10", "space_group": "P4/ncc", "property": "relaxed structure and formation energy", "method": {"name": "r²SCAN", "program": "dft", "known_error": "On oxides and halides in our tests, it missed measured formation enthalpies by 0.07 eV per atom and volumes by 1% on average. Its competing phases and elements may have used any of our builds. Put on one zero, their energies agreed within 0.13 meV per atom in nine of ten, but about one magnetic run in fifty ended in another state."}, "notes": ["The values with spin–orbit coupling rest on a further run, with no atom moved. All the others leave it out.", "The hull is built from a list of measured and predicted phases of these elements, in the same method. Most of those were relaxed by a learned potential and then loosely by DFT, which in a few left the potential's cell as it was.", "A label such as O1 counts that element's sites, in the structure's order.", "The formation energy is relative to hcp Mg, grey Sn, diamond Si and O₂ molecules.", "Our list of phases has no other structure of this formula, so none was compared.", "The relaxed crystal is itself among the listed phases, one from the Materials Project.", "The gap in r²SCAN is typically 20 to 30% too narrow, by our tests."], "structure": {"origin_choice": 2, "cell": {"a": 7.45, "c": 14.754}, "sites": [["Mg", "4b", 0.75, 0.25, 0], ["Sn", "4c", 0.25, 0.25, 0.1219], ["Si", "16g", 0.0106, 0.6053, 0.1461], ["O", "8f", 0.5699, 0.4301, 0.25], ["O", "16g", 0.0095, 0.1813, 0.8702], ["O", "16g", 0.0359, 0.6593, 0.4247]], "relaxed_in": "r²SCAN", "before_relaxation": {"source": "a calculated one from the Materials Project", "space_group": "P4/ncc", "origin_choice": 2, "cell": {"a": 7.643, "c": 15.051}, "sites": [["Mg", "4b", 0.75, 0.25, 0], ["Sn", "4c", 0.25, 0.25, 0.0975], ["Si", "16g", 0.0107, 0.6124, 0.1484], ["O", "8f", 0.5732, 0.4268, 0.25], ["O", "16g", 0.0164, 0.1779, 0.8661], ["O", "16g", 0.0497, 0.6547, 0.4238]]}}, "values": {"formation_energy_eV_per_atom": -2.735, "energy_above_hull_meV_per_atom": 99, "cohesive_energy_eV_per_atom": 5.99, "band_gap_eV": 3.67, "gap_is_direct": true, "least_direct_gap_eV": 3.67, "density_g_per_cm3": 3.37, "volume_Å3_per_atom": 12.79, "magnetic_order": "none", "formation_energy_with_spin_orbit_eV_per_atom": -2.733, "band_gap_with_spin_orbit_eV": 3.64, "least_direct_gap_with_spin_orbit_eV": 3.64, "dimensions_of_bonding": 3, "is_polar": false, "nearest_neighbours_Å": {"Si–O": 1.61, "Mg–O": 2.06, "Sn–O": 2.34}, "neighbours": {"Mg": "8 O (4 at 2.06 and 4 at 2.77 Å)", "Sn": "4 O at 2.34 Å [SnO₄, all to one side, with angles of 85 and 146°]", "Si": "4 O (2 at 1.61 and 2 at 1.62 Å) [SiO₄ tetrahedron]", "O1": "2 Si at 1.62 Å (171° apart)", "O2": "2 Si at 1.61 and 1.62 Å (153° apart) and 1 Mg at 2.77 Å", "O3": "1 Si at 1.61 Å, 1 Mg at 2.06 Å and 1 Sn at 2.34 Å"}, "shortest_distances_of_other_pairs_Å": {"Mg–Si": 3.0, "Si–Si": 3.14, "Sn–Si": 3.21}, "lowest_mixture_of_other_formulas": [{"formula": "SiO2", "space_group": "P3_221", "share_of_atoms": 0.562, "formation_energy_eV_per_atom": -3.021, "structure_is_from": "the Materials Project"}, {"formula": "MgSiO3", "space_group": "P2_1/c", "share_of_atoms": 0.312, "formation_energy_eV_per_atom": -3.069, "structure_is_from": "the Materials Project"}, {"formula": "SnO2", "space_group": "P4_2/mnm", "share_of_atoms": 0.094, "formation_energy_eV_per_atom": -1.869, "structure_is_from": "the Materials Project"}, {"formula": "Sn", "share_of_atoms": 0.031}], "energy_above_that_mixture_meV_per_atom": 99}, "notes_on_the_results": {"notes": ["DFT reaches this structure both by itself and after a learned potential has taken the relaxation's first steps. No distortion of lower symmetry was looked for, except any that an order of spins or orbitals brings, so the crystal may be unstable against one.", "Through its 8 O, Mg shares edges with 4 Si, and corners with 4 Sn and 4 Si. Through its 4 O, Sn shares corners with 4 Mg and 4 Si. Through its 4 O, Si shares an edge with 1 Mg, and corners with 1 Mg, 1 Sn and 3 Si (Si–O–Si 153 to 171°).", "No moments survive from a start with parallel spins.", "The band gap is direct, at Γ."]}, "run_times": {"relaxation_and_ground_state": ["The learned potential PET-MAD, first guess at the structure, which DFT may not use (64 atoms): 19 s on 4 vCPUs (AMD EPYC).", "r²SCAN single point, 3 runs (64 atoms): from 14 s (18 k-points, spin-polarised) to 17 s (75 k-points) on 16 vCPUs, summing to 48 s.", "r²SCAN single point (64 atoms, 8 k-points): 21 s on 4 vCPUs (Intel Xeon).", "r²SCAN relaxation, 2 runs (64 atoms, 6 steps): 16 s (18 k-points) and 21 s (8 k-points) on 16 vCPUs (Intel Xeon).", "r²SCAN single point with band energies, 2 runs (64 atoms, 18 k-points): 11 s (bands at 3 k-points) and 18 s (bands at 15 k-points) on 16 vCPUs (Intel Xeon).", "r²SCAN+SOC single point with band energies, 2 runs (64 atoms, 8 k-points, bands at 9 k-points): 63 to 71 s each on 16 vCPUs (Intel Xeon).", "Together these used 69 vCPU-minutes."]}}